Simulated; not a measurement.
{"formula": "Ba6IrAg", "space_group": "P-31c", "property": "magnetic ground state among collinear orders", "method": {"name": "r²SCAN", "program": "dft", "known_error": "On metals with no moment on V to Ni or in an f shell in our tests, it told rightly whether a magnet has a net moment or is an antiferromagnet in 4 of 7, gave moments to 7 of 18 that have no magnetic order, and made weak magnets' moments several times too large. Its competing phases and elements may have used any of our builds. Put on one zero, their energies agreed within 0.13 meV per atom in nine of ten, but about one magnetic run in fifty ended in another state."}, "notes": ["The moments are spins alone, and a site's is that within a sphere whose radius is about 0.4 of its atom's shortest bond.", "The values with spin–orbit coupling rest on a further run, with no atom moved and the spins started along c. All the others leave it out.", "r²SCAN can give a metal moments that are too large, or that the real one lacks, and can choose the wrong order."], "caution": "Some of these results are doubtful; see the notes after them.", "values": {"magnetic_order": "ferromagnetic", "kind_of_order_is_decided_in_this_method": false, "net_moment_μB_per_formula_unit": 0.57, "magnetisation_T": 0.016, "site_moments_μB": {"Ir": 0.05}, "spin_polarisation_at_fermi_level_percent": -7, "with_spin_orbit": {"net_spin_moment_μB_per_formula_unit": 0.6}, "without_it_on_the_same_k_points": {"net_spin_moment_μB_per_formula_unit": 0.58}}, "structure": {"cell": {"a": 7.923, "c": 15.257}, "sites": [["Ba", "12i", 0.0013, 0.3144, 0.6172], ["Ir", "2b", 0, 0, 0], ["Ag", "2c", "1/3", "2/3", 0.25]], "relaxed_in": "r²SCAN", "starting_structure": "a calculated one from the Alexandria database"}, "ground_state": {"method": "r²SCAN", "program": "dft", "energy_above_hull_meV_per_atom": 23}, "notes_on_the_results": {"notes": ["By their coarse meshes of k-points, the list's energies can be several meV off.", "The polarisation is averaged over about 0.1 eV, and is negative since it favours the minority spin.", "The magnetic order is undecided, since a rougher run with opposed spins, which are slight within the atomic spheres, ended near or below parallel spins and wasn't followed up. The values are for the lowest of the other states.", "No state is clearly lower than this one, of those found from six collinear starts. The list's distances and energies, per Ir or Ag atom, are from rougher runs with fewer k-points, on the structure relaxed from parallel spins. With the two compared states relaxed and with the full k-points, the best other state lies 23 meV per Ir or Ag atom higher. Most of the moment lies outside the spheres of the atoms that count as magnetic, so these energies aren't couplings between those atoms' spins. One rougher run, whose opposed spins are slight within the atomic spheres, ended level with parallel spins, and isn't counted among the other states. So parallel spins may lead by less or not at all."]}}